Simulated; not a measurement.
{"material": "Rh(001) on LaAlO₃(10−14) (rhombohedral perovskite structure)", "family": "metal films on oxides and halides", "design": {"metal": "Rh(001)", "substrate": "LaAlO3(10-14)"}, "interface": "Rh(001) on LaAlO₃(10−14) (rhombohedral perovskite structure)", "metal_structure": "fcc", "model": "A clean film on a clean face, at 0 K. It is strained to a common cell with at least six of its atoms to a layer, and never to a smaller one or a multiple of that, even where the two lattices match, so it usually meets the face at many different sites. The work of adhesion is the work to part them, or twice the metal's surface energy if that is less. The contact angle follows from it by the Young–Dupré equation.", "method": "r²SCAN+rVV10 with PAW at 450 eV, in the DFT code. The learned potential PET-MAD searched for the face's reconstruction and the film's placing, and DFT relaxed the lowest that it found, with the ceramic's lower half held and the film's outer layers rigid. There is no dipole correction. Each material's crystal and surface energy, and an insulator's band edges, were calculated once beforehand, and aren't among this design's timed runs.", "check_against_measurements": {"summary": "The work of adhesion was compared with published wetting, mostly read at second hand (Harding 1970, Ogino 1973, Li 1992, Gladkikh 2015, and others). Nearly all is of liquid drops, whose works were divided by 0.78, the median ratio of the liquids' measured tensions to the calculated surface energies. On 46 pairs, changes were 0.73 J/m² off, against 0.84 for predicting none, but changes of substrate alone were no better than predicting none, and Fe, Co and Ni on silica came out about 1 J/m² too low. So the least change is supported only for a change of metal. A single contact angle, fitted to all pairs, does better, at 0.60. Pairs that reacted in the laboratory were left out, though some are allowed here, such as Ti on MgO. The angle was not scored, and the height and the barrier are unchecked. Three pairs that were found later, on Y₂O₃ and BaTiO₃, were missed by 0.4 to 0.6 J/m², and leave those figures nearly as they are. Only 16 of the listed crystals were compared, so the rest are unchecked, as are films of Sb, Bi and compounds.", "properties": {"work of adhesion": {"bar": "missed, with an error in a change of 0.73 J/m² where at most 0.45 was allowed, and 73% of signs right where 80% were needed", "least_change_taken_as_resolved": "0.8 J/m²"}}, "failed": {"a work of adhesion's change between two substrates": "an error in a change of 0.68 J/m², against a bar of 0.45 and 0.60 for predicting no change"}}, "known_limit": "The work to part is the strained film's, while the metal's surface energy is the unstrained one. The contact angle, the cap on the work of adhesion and any interface energy therefore mix the two, and may be biased where the strain changes the film's area by over 5%, as it does in this cell. The size of that bias wasn't calculated.", "work_of_adhesion_J_per_m2": 1.73, "work_to_part_J_per_m2": 1.73, "work_to_part_before_sides_relax_J_per_m2": 2.0, "work_to_part_by_PET_MAD_J_per_m2": 1.18, "given_back_as_sides_relax_J_per_m2": {"film": 0.03, "ceramic": 0.24}, "contact_angle_degrees": 116, "metal_surface_energy_J_per_m2": 3.08, "ceramic_surface_energy_mean_of_both_faces_J_per_m2": 1.85, "first_layer_above_highest_ceramic_atom_angstrom": 1.75, "first_layer_to_nearest_ceramic_atom": {"Rh–O": {"least_angstrom": 2.0, "mean_angstrom": 2.67, "film_atoms": 6, "film_atoms_near_the_least": 3, "near_means_within_angstrom": 0.35}, "Rh–La": {"least_angstrom": 3.17, "mean_angstrom": 3.38, "film_atoms": 6, "film_atoms_near_the_least": 4, "near_means_within_angstrom": 0.35}, "Rh–Al": {"least_angstrom": 3.26, "mean_angstrom": 3.46, "film_atoms": 6, "film_atoms_near_the_least": 6, "near_means_within_angstrom": 0.35}}, "in_the_top_angstrom_of_a_cell_of_the_bare_face": "4 O and 2 La", "area_angstrom2": 40.5, "film_principal_strains": [-0.0008, -0.0588], "angle_as_laid_between_film_shortest_in_plane_bond_and_face_shortest_repeat_degrees": 0.0, "k_mesh": [5, 4, 1], "electron_barrier_with_HSE06_edges_eV": 2.05, "ceramic_HSE06_gap_on_its_mesh_eV": 5.29, "barrier_range_over_the_middle_atoms_eV": 0.26, "barrier_definition": "The bulk's HSE06 conduction edge, lined up on the electrostatic potential at the slab's middle atoms, less the slab's r²SCAN+rVV10 Fermi level. The range is the span of those atoms' line-ups. That span is between single sites of a thin, relaxed slab, and isn't the mean's error. In 173 test designs the innermost atoms alone moved the mean by at most about 0.25 eV.", "bulk_HSE06_and_r2SCAN_edges_seconds_on_16_CPUs": 36, "crystals": ["LaAlO₃ is indexed in R-3c, with a = 5.353 Å, c = 13.077 Å, as DFT relaxed it. It started from the Crystallography Open Database's entry 1521190, which PET-MAD relaxed first."], "structure_relaxed_by_PET_MAD": {"cell_angstrom": [[-3.093, 4.37, 0.0], [-6.174, -4.37, 0.0], [0.0, 0.0, 28.734]], "elements": ["O", "O", "La", "Al", "Al", "La", "O", "O", "O", "O", "O", "O", "La", "La", "Al", "Al", "O", "O", "O", "O", "O", "O", "La", "La", "Al", "Al", "O", "O", "O", "O", "O", "O", "La", "Al", "La", "Al", "O", "O", "O", "O", "Rh", "Rh", "Rh", "Rh", "Rh", "Rh", "Rh", "Rh", "Rh", "Rh", "Rh", "Rh", "Rh", "Rh", "Rh", "Rh", "Rh", "Rh", "Rh", "Rh", "Rh", "Rh", "Rh", "Rh"], "positions_angstrom": [[-5.192, 0.827, 5.5], [-7.125, -2.988, 5.5], [-6.18, -1.087, 6.442], [-6.291, -4.184, 6.59], [-6.043, 2.012, 6.59], [-3.085, 1.086, 6.442], [-7.694, 1.06, 6.476], [-1.564, -1.055, 6.476], [-3.945, -1.035, 7.612], [-2.294, 3.178, 7.612], [-5.43, 1.244, 8.087], [-6.812, -3.35, 8.087], [-1.53, -1.082, 9.212], [-7.708, 1.101, 9.212], [-4.616, 0.005, 9.183], [-7.71, -2.17, 9.183], [-3.015, 1.014, 9.175], [-6.226, -0.996, 9.175], [-2.43, 3.291, 10.459], [-3.884, -1.201, 10.459], [-5.257, 1.106, 10.608], [-6.884, -3.141, 10.608], [-6.152, -1.074, 11.834], [-3.064, 1.105, 11.831], [-6.142, -4.365, 11.877], [-6.16, 2.202, 11.888], [-7.632, 1.017, 11.881], [-1.585, -0.988, 11.888], [-3.952, -1.026, 13.06], [-2.247, 3.126, 12.984], [-6.78, -3.36, 13.438], [-5.424, 1.259, 13.457], [-1.52, -1.04, 14.631], [-4.562, -0.048, 14.468], [-7.696, 1.114, 14.638], [-7.74, -2.101, 14.443], [-3.019, 1.051, 14.463], [-6.178, -1.029, 14.473], [-8.617, -0.894, 15.48], [-3.791, -1.167, 15.73], [-10.006, 1.074, 17.402], [-7.965, 2.498, 17.452], [-12.024, -0.386, 17.452], [-11.547, 3.248, 17.447], [-9.458, 4.713, 17.52], [-13.621, 1.76, 17.515], [-11.794, 1.419, 19.361], [-9.743, 2.871, 19.362], [-7.678, 4.326, 19.438], [-10.26, -0.753, 19.38], [-8.206, 0.702, 19.381], [-6.136, 2.146, 19.4], [-9.998, 1.054, 21.34], [-7.94, 2.51, 21.34], [-12.056, -0.403, 21.34], [-11.544, 3.238, 21.34], [-9.486, 4.695, 21.34], [-13.602, 1.782, 21.34], [-11.8, 1.418, 23.234], [-9.742, 2.874, 23.234], [-7.684, 4.331, 23.234], [-10.253, -0.767, 23.234], [-8.196, 0.69, 23.234], [-6.138, 2.146, 23.234]]}, "structure_relaxed_by_DFT": {"cell_angstrom": [[-3.093, 4.37, 0.0], [-6.174, -4.37, 0.0], [0.0, 0.0, 28.734]], "elements": ["O", "O", "La", "Al", "Al", "La", "O", "O", "O", "O", "O", "O", "La", "La", "Al", "Al", "O", "O", "O", "O", "O", "O", "La", "La", "Al", "Al", "O", "O", "O", "O", "O", "O", "La", "Al", "La", "Al", "O", "O", "O", "O", "Rh", "Rh", "Rh", "Rh", "Rh", "Rh", "Rh", "Rh", "Rh", "Rh", "Rh", "Rh", "Rh", "Rh", "Rh", "Rh", "Rh", "Rh", "Rh", "Rh", "Rh", "Rh", "Rh", "Rh"], "positions_angstrom": [[-5.192, 0.827, 5.5], [-7.125, -2.988, 5.5], [-6.18, -1.087, 6.442], [-6.291, -4.184, 6.59], [-6.043, 2.012, 6.59], [-3.085, 1.086, 6.442], [-7.694, 1.06, 6.476], [-1.564, -1.055, 6.476], [-3.945, -1.035, 7.612], [-2.294, 3.178, 7.612], [-5.43, 1.244, 8.087], [-6.812, -3.35, 8.087], [-1.53, -1.082, 9.212], [-7.708, 1.101, 9.212], [-4.616, 0.005, 9.183], [-7.71, -2.17, 9.183], [-3.015, 1.014, 9.175], [-6.226, -0.996, 9.175], [-2.43, 3.291, 10.459], [-3.884, -1.201, 10.459], [-5.257, 1.106, 10.608], [-6.884, -3.141, 10.608], [-6.15, -1.078, 11.843], [-3.064, 1.103, 11.839], [-6.143, -4.363, 11.877], [-6.158, 2.204, 11.883], [-7.63, 1.018, 11.875], [-1.585, -0.986, 11.878], [-3.946, -1.021, 13.055], [-2.248, 3.129, 12.978], [-6.778, -3.359, 13.435], [-5.419, 1.26, 13.445], [-1.523, -1.053, 14.613], [-4.558, -0.052, 14.465], [-7.68, 1.115, 14.616], [-7.747, -2.09, 14.433], [-3.017, 1.053, 14.454], [-6.177, -1.027, 14.458], [-8.616, -0.89, 15.478], [-3.803, -1.152, 15.731], [-10.03, 1.092, 17.498], [-7.981, 2.508, 17.444], [-12.055, -0.361, 17.445], [-11.559, 3.259, 17.46], [-9.484, 4.723, 17.523], [-13.635, 1.795, 17.516], [-11.821, 1.435, 19.386], [-9.755, 2.897, 19.39], [-7.701, 4.352, 19.44], [-10.28, -0.74, 19.398], [-8.216, 0.721, 19.398], [-6.155, 2.168, 19.406], [-10.015, 1.075, 21.363], [-7.957, 2.532, 21.363], [-12.073, -0.382, 21.363], [-11.562, 3.26, 21.363], [-9.504, 4.716, 21.363], [-13.619, 1.803, 21.363], [-11.817, 1.439, 23.257], [-9.759, 2.896, 23.257], [-7.701, 4.352, 23.257], [-10.271, -0.746, 23.257], [-8.213, 0.711, 23.257], [-6.155, 2.167, 23.257]]}, "run_times": ["search of a film's placings with PET-MAD (64 atoms): 38 s on 16 vCPUs (Intel Xeon).", "r²SCAN+rVV10 relaxation of a slab, 5 runs (24 to 64 atoms): 32 to 271 s each on 16 vCPUs (AMD EPYC, Intel Xeon).", "r²SCAN+rVV10 levels of a slab (64 atoms): 52 s on 16 vCPUs (Intel Xeon)."]}